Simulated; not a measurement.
{"title": "AsH* → As* + H*, bridging neighbouring atoms of two dimers in one row (Ge and Ge) on Si(001)-2×1, with its top layer of Ge", "sort": "decomposition of an adsorbed fragment", "process": "epitaxy on Si from the vapour, or its doping, pretreatment or contamination", "equation": "AsH* → As* + H*", "surface": "Si(001)-2×1, with its top layer of Ge: rows of dimers, eight to a cell. It is clean but for the reacting site. The site is neighbouring atoms of two dimers in one row (Ge and Ge), which the group bridges. In the equation, * marks a group on the surface.", "series": [{"series": "decomposition of an adsorbed fragment, as the reaction changes (crystal: Si; face: (001)-2×1; cover of the other sites: none; top layers: with its top layer of Ge; bridging neighbouring atoms of two dimers in one row (Ge and Ge))", "what_changes": "the reaction", "here": "AsH* → As* + H*"}, {"series": "decomposition of an adsorbed fragment, as the site changes (reaction: AsH* → As* + H*; crystal: Si; face: (001)-2×1; cover of the other sites: none; top layers: with its top layer of Ge)", "what_changes": "the site", "here": "bridging neighbouring atoms of two dimers in one row (Ge and Ge)"}, {"series": "decomposition of an adsorbed fragment, as the top layers change (reaction: AsH* → As* + H*; crystal: Si; face: (001)-2×1; cover of the other sites: none; site: neighbouring atoms of two dimers in one row, bridged)", "what_changes": "the top layers", "here": "with its top layer of Ge, bridging neighbouring atoms of two dimers in one row (Ge and Ge)"}], "method": {"slab": "The slab has 7 atomic layers, and was built at the bulk's r²SCAN+rVV10 lattice constants. Its lowest two layers are held, as is the underside's ending of H. The top's reconstruction and cover were chosen, and weren't tested against others. For this record DFT relaxed all but the 64 held atoms of the slab's 146 (Ge₁₆Si₉₆AsH₃₃), in a periodic cell of 15.37 by 15.37 Å at 90° (2.36 nm²) that is 25 Å high. Any DFT that went into making the slab beforehand, as for its lattice constants, was done in our DFT code, another plane-wave PAW code.", "dft": "Plane-wave PAW DFT in VASP 6.6.1, with a cutoff of 500 eV, the single k-point (0.25, 0.25), Gaussian smearing of 0.02 eV and a dipole correction. The PAW datasets are VASP's As_d, Ge_d, H_GW and Si, whose projectors are applied in real space on slabs. Structures were converged on r²SCAN+rVV10's own forces, to 0.03 eV/Å unless a doubt says otherwise, by our optimiser, in which a learned potential only chooses the next point, or for some of this step's minima by a preconditioned L-BFGS on DFT's forces alone. Each energy is then a single point from a fresh start, with its total moment held at a whole number. Where a closed shell on a slab had orbitals that polarise easily, or a narrow gap, a start with opposed moments was tried too, and a triplet if that won, if the gap was narrow or, in r²SCAN+rVV10, if one atom had filled and empty levels close together. A molecule with a small gap was tried at other total moments. Other methods began from r²SCAN+rVV10's moments, and on a slab kept an open shell's total. The lowest state is given, and that search can miss a lower one. The values in HSE06-D3(BJ), rev-vdW-DF2 and RPBE are such single points on r²SCAN+rVV10's structures, and not those methods' own minima or saddles. RPBE has no dispersion term, so can put a state that dispersion binds, as it does a large adsorbed molecule, far too high. Short launches in RPBE start each run, seed its spins, and print the charges of r²SCAN+rVV10's orbitals, which they then hold still. Their energies and forces, of which VASP can warn, aren't used.", "search": "Paths were searched with the potential PET-MAD (PET-MAD-S 1.6, learned from r²SCAN without spin), with D3(BJ) added. From 4 choices of reacting atoms it relaxed 100 poses with the bonds half made, tried to climb from 7 of them to saddles, and drove the bonds from 10 other starts, and found 5 paths, repeats included. The choices were of these sorts: the group's H moves to a surface Ge atom that is bonded to its site; the group's H moves to a surface Ge atom that is three or more bonds from its site. 2 of the lowest paths were then tried in DFT. The record gives one that runs downhill from the gas if there is one, and otherwise the lowest, preferring those without side reactions. Each saddle has a negative curvature in DFT, and was followed down on both sides. A lower path, or another reaction altogether, may exist. For the product, DFT also began from a like step's form, with this step's elements put in and relaxed on a learned potential.", "zero_point_terms": "They are harmonic, from the vibrations of 7 atoms at and around the reacting bonds, with all the others held. Each is for r²SCAN+rVV10's own states, and needn't suit a method whose value is between others. DFT's are from central differences of 0.03 Å, which soften the turning of an X–H, so that a free H₂'s or HF's reads up to about 200i cm⁻¹. "}, "known_errors": ["This sort of step missed our check against measurements. Against a barrier that we estimated from the measured lifetime of SiH₃ on Si(001) and an assumed prefactor, with zero-point terms added and the lowest of our mechanisms, r²SCAN+rVV10 was 0.34 eV too low (36% of its size). On the same structures the error was 0.34 eV (37%) in HSE06-D3(BJ), 0.53 eV (56%) in rev-vdW-DF2, 0.40 eV (43%) in RPBE. These checks, and any counts of repeated searches, are from calculations in our DFT code, another code. On our DFT code's structures for 81 cases, VASP's barriers and energies differed from that code's by a mean 0.016 eV in r²SCAN+rVV10 (1.4% of their mean size), by 0.009 eV or less in HSE06-D3(BJ) and RPBE (under 1%), and by 0.031 eV in rev-vdW-DF2 (3%). In the 38 quickest of 64 cases that were repeated whole, r²SCAN+rVV10's values differed by a median 0.013 eV (1%). But three of those searches ended with another path or site, and had values up to fourfold, or 1.5 eV, apart.", "In 94 random steps of this kind, a second search with two to four times the tries found a path more than 0.1 eV lower, or one with no barrier, in 6, where barriers averaged 1.0 eV. Six slower ones hadn't ended, and neither search can find a mechanism that wasn't among its routes.", "In our DFT code, a finer k-mesh moved barriers and reaction energies by under 0.01 eV on average (under 1%), and by 0.17 eV at most.", "Energies are electronic ones, extrapolated to no smearing, with no zero-point, thermal or entropy terms and no spin–orbit coupling. They hold for this slab and coverage, and the slab's size wasn't varied for this case."], "reacting_bonds": {"site_and_mechanism": "the group's H moves to a surface Ge atom that is bonded to its site", "bonds_to_form": ["H146–Ge16"], "bonds_to_break": ["As145–H146"]}, "outcome": "One saddle was found on the path.", "values": [{"quantity": "barrier", "definition": "The energy of the saddle less that of the surface before the step.", "eV": {"r²SCAN+rVV10": 0.95, "HSE06-D3(BJ)": 1.11, "rev-vdW-DF2": 0.94, "RPBE": 1.02}, "agreement": "The slab's 3 methods with dispersion span 0.17 eV, or 18% of r²SCAN+rVV10's value.", "zero_point_term_to_add_eV": {"r²SCAN+rVV10": -0.07}}, {"quantity": "reverse barrier", "definition": "The energy of the saddle less that of the path's end.", "eV": {"r²SCAN+rVV10": 0.68, "HSE06-D3(BJ)": 0.77, "rev-vdW-DF2": 0.6, "RPBE": 0.66}, "agreement": "The slab's 3 methods with dispersion span 0.17 eV, or 25% of r²SCAN+rVV10's value.", "zero_point_term_to_add_eV": {"r²SCAN+rVV10": -0.07}}, {"quantity": "reaction energy", "definition": "The energy of the path's end less that of the surface before the step. It's negative where the step releases energy. The product is the minimum in which this path ends, and may not be the lowest.", "eV": {"r²SCAN+rVV10": 0.27, "HSE06-D3(BJ)": 0.34, "rev-vdW-DF2": 0.35, "RPBE": 0.36}, "agreement": "The slab's 3 methods with dispersion agree on the sign, and span 0.08 eV, or 30% of r²SCAN+rVV10's value. RPBE, without dispersion, has the same sign as r²SCAN+rVV10.", "zero_point_term_to_add_eV": {"r²SCAN+rVV10": 0.01}}, {"quantity": "reaction energy to the lowest product found", "definition": "The same equation's energy, to the lowest product found, which DFT relaxed from a form that this or a like step had reached. This case's series take this value. Its route or site, before it relaxed: with the As on its two Ge and a Si beneath them, and the H on a neighbouring Ge. In it Ge11 is bonded to Si23, As145, Si27 and Ge12; Ge12 is bonded to H146, Si24, Si28 and Ge11; Ge15 is bonded to Si31, As145, Ge16 and Si27; Si27 is bonded to Si42, Si43, As145, Ge11 and Ge15; As145 is bonded to Si27, Ge11 and Ge15; H146 is bonded to Ge12.", "eV": {"r²SCAN+rVV10": -0.84, "HSE06-D3(BJ)": -0.82, "rev-vdW-DF2": -0.72, "RPBE": -0.65}, "agreement": "The slab's 3 methods with dispersion agree on the sign, and span 0.12 eV, or 14% of r²SCAN+rVV10's value. RPBE, without dispersion, has the same sign as r²SCAN+rVV10."}], "rate_constants": {"about": "log₁₀ of rates in s⁻¹ over one saddle at one site, by harmonic transition-state theory. Each takes its method's energies, and r²SCAN+rVV10's quantum vibrations of the atoms that the zero-point terms cover, with those under 50 cm⁻¹ raised to that. The spread is that of the methods with dispersion. It isn't the whole error, since tunnelling, other paths, anharmonic motion and the other atoms' entropy are left out. None is given where a barrier is too low for the theory, or from a molecule that the method binds by under 3kT. They haven't been checked against measurements, and aren't rates of growth or etching.", "tables": [{"of": "From the surface before the step over the saddle.", "rates": [{"celsius": 400, "log10_per_second": {"r²SCAN+rVV10": 6.0, "HSE06-D3(BJ)": 4.7, "rev-vdW-DF2": 6.0, "RPBE": 5.4}, "spread_in_decades": 1.3}, {"celsius": 600, "log10_per_second": {"r²SCAN+rVV10": 7.5, "HSE06-D3(BJ)": 6.6, "rev-vdW-DF2": 7.6, "RPBE": 7.1}, "spread_in_decades": 1.0}, {"celsius": 800, "log10_per_second": {"r²SCAN+rVV10": 8.5, "HSE06-D3(BJ)": 7.7, "rev-vdW-DF2": 8.5, "RPBE": 8.2}, "spread_in_decades": 0.8}, {"celsius": 1000, "log10_per_second": {"r²SCAN+rVV10": 9.2, "HSE06-D3(BJ)": 8.5, "rev-vdW-DF2": 9.2, "RPBE": 8.9}, "spread_in_decades": 0.7}]}, {"of": "Backwards from the path's end over the saddle.", "rates": [{"celsius": 400, "log10_per_second": {"r²SCAN+rVV10": 8.3, "HSE06-D3(BJ)": 7.6, "rev-vdW-DF2": 8.9, "RPBE": 8.5}, "spread_in_decades": 1.3}, {"celsius": 600, "log10_per_second": {"r²SCAN+rVV10": 9.4, "HSE06-D3(BJ)": 8.9, "rev-vdW-DF2": 9.9, "RPBE": 9.5}, "spread_in_decades": 1.0}, {"celsius": 800, "log10_per_second": {"r²SCAN+rVV10": 10.1, "HSE06-D3(BJ)": 9.7, "rev-vdW-DF2": 10.5, "RPBE": 10.2}, "spread_in_decades": 0.8}, {"celsius": 1000, "log10_per_second": {"r²SCAN+rVV10": 10.6, "HSE06-D3(BJ)": 10.2, "rev-vdW-DF2": 10.9, "RPBE": 10.7}, "spread_in_decades": 0.7}]}]}, "notes": ["HSE06-D3(BJ)'s values, and any that build on them, are less sure for the path's end, where r²SCAN+rVV10's gap is under 0.3 eV, since exact exchange on so few k-points can open a false gap.", "HSE06-D3(BJ)'s exact exchange is on VASP's coarser grid (PRECFOCK = Fast). "], "states": {"about": "All of these are r²SCAN+rVV10's, unless a key names another method. An atom's number is its place in the cell, and a bonded neighbour is any atom within about 1.3 times the sum of the covalent radii, which at a saddle can be a mere contact. Energies count from the surface before the step, with any arriving gas far away. An imaginary wavenumber is from DFT's curvature along a direction that the optimiser's model gave, so its size is roughly a lower limit. Stiff vibrations are the harmonic ones above 1300 cm⁻¹, of the atoms around the reacting bonds alone. A slab's gap and edges are those of the whole thin slab at its k-points, surface states and underside included, so they aren't the material's own. Those points omit Γ, so they can overstate even the slab's gap, and serve only to compare states. The dipole is the whole cell's, and is positive where its positive end is on top. Bader's charges are left out where their basins were doubtful, and on a slab with covalent bonds between like atoms, where their signs can mislead. Hirshfeld's are on another scale, and are usually several times smaller. ", "in_order": [{"state": "the surface before the step", "is": "a minimum", "energy_eV": 0.0, "lengths_Å": {"H146–Ge16": 5.17, "As145–H146": 1.53}, "stiff_vibrations_per_cm": [2098], "bonded_neighbours_Å": {"Ge16": "Si28 2.45, Si32 2.45, Ge15 2.57", "As145": "H146 1.53, Ge11 2.55, Ge15 2.59", "H146": "As145 1.53"}, "hirshfeld_charges_e": {"Ge16": -0.06, "As145": 0.03, "H146": -0.04}, "gap_eV": {"r²SCAN+rVV10": 0.72, "HSE06-D3(BJ)": 1.09}, "band_edges_from_the_vacuum_eV": {"r²SCAN+rVV10": {"highest_filled": -5.22, "lowest_empty": -4.49}, "HSE06-D3(BJ)": {"highest_filled": -5.33, "lowest_empty": -4.25}}, "dipole_e_Å": -0.07}, {"state": "the path's start", "is": "a minimum", "energy_eV": 0.0, "lengths_Å": {"H146–Ge16": 3.6, "As145–H146": 1.53}}, {"state": "the saddle", "is": "a saddle", "energy_eV": 0.95, "lengths_Å": {"H146–Ge16": 1.72, "As145–H146": 2.05}, "angles_deg": {"As145–H146–Ge16": 120}, "imaginary_wavenumber_per_cm": 791, "bonded_neighbours_Å": {"Ge16": "H146 1.72, Si28 2.40, Si32 2.46, Ge15 2.46", "As145": "Ge15 2.53, Ge11 2.54", "H146": "Ge16 1.72"}, "hirshfeld_charges_e": {"Ge16": 0.01, "As145": -0.01, "H146": -0.06}, "gap_eV": {"r²SCAN+rVV10": 0.53, "HSE06-D3(BJ)": 0.78}, "dipole_e_Å": -0.1}, {"state": "the path's end", "is": "a minimum", "energy_eV": 0.27, "lengths_Å": {"H146–Ge16": 1.54, "As145–H146": 4.16}, "stiff_vibrations_per_cm": [2057], "bonded_neighbours_Å": {"Ge16": "H146 1.54, Si28 2.39, Si32 2.40, Ge15 2.51", "As145": "Ge11 2.46, Ge15 2.48", "H146": "Ge16 1.54"}, "hirshfeld_charges_e": {"Ge16": 0.05, "As145": -0.11, "H146": -0.06}, "gap_eV": {"r²SCAN+rVV10": 0.22, "HSE06-D3(BJ)": 0.5}, "dipole_e_Å": -0.2}]}, "structures": {"about": "Positions in Å of the reacting groups and the atoms that hold them, with the vacuum along +z. The slab is periodic in its plane, so two bonded atoms may be printed a cell apart. The minima and saddles are r²SCAN+rVV10's.", "the path's start": "Ge11 8.31 7.92 14.99; Ge15 8.47 11.31 15.01; Ge16 11.00 11.46 15.41; Si28 11.48 9.78 13.70; Si32 11.45 13.28 13.82; As145 7.56 9.60 16.73; H146 8.84 9.54 17.56", "the saddle": "Ge11 8.36 7.94 15.02; Ge15 8.30 11.34 14.94; Ge16 10.76 11.43 15.14; Si28 11.46 9.70 13.63; Si32 11.50 13.39 13.84; As145 8.57 9.69 16.84; H146 10.42 10.50 16.55", "the path's end": "Ge11 8.21 7.95 15.07; Ge15 8.24 11.30 15.09; Ge16 10.74 11.46 15.04; Si28 11.48 9.66 13.66; Si32 11.45 13.38 13.78; As145 7.69 9.60 16.81; H146 11.42 11.40 16.42"}, "run_times": ["relaxations with the learned potential PET-MAD and D3(BJ) (146 atoms): 102 s on 8 vCPUs (AMD EPYC).", "r²SCAN+rVV10 relaxation in VASP, with the learned potential PET-MAD choosing the steps, 8 runs (146 to 148 atoms): 1,214 to 4,474 s each on 32 vCPUs (AMD EPYC, Intel Xeon).", "r²SCAN+rVV10 single point in VASP, after a rough start in RPBE, 11 runs (146 atoms): 2,046 to 4,634 s each on 32 vCPUs (AMD EPYC, Intel Xeon).", "search for the step's paths with the learned potential PET-MAD and D3(BJ) (146 atoms): 2,626 s on 16 vCPUs (AMD EPYC).", "r²SCAN+rVV10 search for saddles and their ends in VASP, with the learned potential PET-MAD choosing the steps (146 atoms): 11,684 s on 32 vCPUs (AMD EPYC).", "r²SCAN+rVV10 relaxation in VASP, by a preconditioned L-BFGS (146 atoms): 1,115 s on 32 vCPUs (Intel Xeon).", "rev-vdW-DF2 single point in VASP, after a rough start in RPBE, 4 runs (146 atoms): 1,187 to 3,980 s each on 16 vCPUs (AMD EPYC, Intel Xeon).", "RPBE single point in VASP, after a rough start in RPBE, 4 runs (146 atoms): 758 to 1,954 s each on 16 vCPUs (AMD EPYC, Intel Xeon).", "HSE06-D3(BJ) single point in VASP, after a rough start in RPBE, 4 runs (146 atoms): 1,924 to 12,531 s each on 32 vCPUs (AMD EPYC, Intel Xeon).", "r²SCAN+rVV10 force constants by finite differences in VASP, 3 runs (146 atoms): 6,476 to 12,957 s each on 32 vCPUs (AMD EPYC, Intel Xeon).", "search for the lowest product with the learned potential PET-MAD and D3(BJ) (146 atoms): 285 s on 16 vCPUs (Intel Xeon)."]}